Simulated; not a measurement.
{"material": "amorphous HfO₂", "defect": "Li in place of Hf", "method": "These results are calculated by density functional theory, in the hybrid HSE06 unless a key names another functional. The film is modelled by 6 periodic cells, with no surface, which were chosen from 12 for a low energy and a wide gap. First the learned potential PET-MAD-S 1.6 quenched them from the melt at about 70 K/ps, with springs to keep hot anions from pairing. r²SCAN then aged each by keeping whichever of over 100 local disturbances lowered it, and r²SCAN+rVV10 relaxed it to zero stress. Plain r²SCAN then relaxed its atoms once more. Each site is a random Hf atom of a cell. The film only relaxes about the defect, and isn't melted or annealed with it, so an impurity that was there during growth may be bonded otherwise. Our plane-wave PAW DFT code relaxed each charge at fixed volume and spin, first in r²SCAN (500 eV) from distorted starts and from the neighbouring charges' structures, and then in HSE06 (450 eV) from the best of those, at Γ. Spin–orbit coupling and zero-point motion are left out. Charged cells have Kumagai and Oba's correction, and vertical levels that of Gake et al., both in our own code, with the film's dielectric constants from perturbation theory in r²SCAN, at Γ in one to three of its cells.", "known_error": "In our tests, mostly on vacancies, H and main-group guests in oxides and nitrides, a site's thermodynamic level in HSE06 moved by 0.05 eV in VASP at the same structures (root mean square), by 0.2 in a cell four times as large, and by 0.2 with 60% more starts, which moved a mean of six sites by 0.1. Most hardly moved, and a few by 1 eV or more. Those starts moved HSE06's vertical levels by 0.4 eV, and formation energies in both HSE06 and r²SCAN by 0.2, apart from two sites in Si₃N₄. Where we compared them, HSE06's gaps of such cells lay from about 1.5 eV under measured ones (SiO₂ and AlN) to about 1 over (Nb₂O₅), so whether a level near an edge is in a real film's gap isn't settled.", "check_against_measurements": "In HSE06, eleven vertical levels in amorphous oxides were 0.9 eV from measured absorption, photoemission and detrapping energies (root mean square), which misses our bar of 0.6, though an absorption also has the attraction that these leave out. The error in a change was 1.2 eV, against 2.1 for predicting none. HSE06's thermodynamic levels in two silicate glasses failed against redox potentials in melts: under 80% of pairs were in order, and changes were worse than predicting none. A melt compensates each charge and these cells don't, and the errors follow the defect's charge, by about 1 eV for each unit.", "definitions": "A level is the Fermi level at which two relaxed charges are equal in energy, whatever barrier lies between them. A vertical level keeps the atoms of its first charge, and has no attraction between electron and hole. Each method's edges are its own highest filled and lowest empty levels of the same cell with nothing added. They can be tail states, and they and the film's own traps can lie on the miscoordinated atoms that a fast quench leaves. U is the level at which a charge gains an electron less that at which it loses one. It is given only at sites where every carrier is on or beside the defect, and the spin on the Li changes in both steps with no bond between anions made or broken, so its mean needn't be the difference of the mean levels. A carrier counts as spread if under about half of it lies in a sphere of 15 atoms' volume. So small a cell can't hold a shallow, hydrogen-like state. A state with no unpaired electron is spin-restricted. Each method has its own state of each charge, which is the lowest that it found, except that one with a spread carrier has to be 0.7 eV lower to count, and one with a carrier trapped elsewhere 0.5 eV. Charges that weren't tried can be lower, as the film itself can trap further carriers. A bond is any contact within 0.45 Å of the covalent radii's sum that no third atom bridges at over 80°. Formation energies have the Fermi level at the method's own valence edge, and exchange atoms with bcc Li and hcp Hf. They leave out what the glass itself gained, where undoing the defect shows a gain. If the Li held all the change, its formal valence would be the charge plus 4.", "charges_tried": ["−1", "−2", "−3"], "sites": 6, "levels": [{"charges": "−1/−2", "above_valence_edge_in_hse06_ev": {"mean": 2.17, "standard_deviation": 0.16, "sites": 6}, "below_conduction_edge_in_hse06_ev": {"mean": 3.45, "standard_deviation": 0.19, "sites": 6}, "above_valence_edge_by_site_in_hse06_ev": [2.03, 2.02, 2.19, 2.28, 2.06, 2.43], "above_valence_edge_in_r2scan_ev": {"mean": 1.13, "standard_deviation": 0.18, "sites": 6}, "notes_on_hse06": ["At all 6 sites the spin changes on the atoms beside the Li, and hardly on the Li itself."]}, {"charges": "−2/−3", "above_valence_edge_in_hse06_ev": {"mean": 1.7, "standard_deviation": 0.2, "sites": 6}, "below_conduction_edge_in_hse06_ev": {"mean": 3.91, "standard_deviation": 0.26, "sites": 6}, "above_valence_edge_by_site_in_hse06_ev": [1.4, 1.97, 1.85, 1.7, 1.74, 1.57], "above_valence_edge_in_r2scan_ev": {"mean": 0.98, "standard_deviation": 0.22, "sites": 6}, "notes_on_hse06": ["At all 6 sites the spin changes on the atoms beside the Li, and hardly on the Li itself."]}, {"charges": "−1/−3", "above_valence_edge_in_hse06_ev": {"mean": 1.94, "standard_deviation": 0.12, "sites": 6}, "below_conduction_edge_in_hse06_ev": {"mean": 3.68, "standard_deviation": 0.18, "sites": 6}, "above_valence_edge_by_site_in_hse06_ev": [1.72, 1.99, 2.02, 1.99, 1.9, 2.0], "above_valence_edge_in_r2scan_ev": {"mean": 1.06, "standard_deviation": 0.12, "sites": 6}}], "vertical_levels": [{"from_charge": "−2", "to_charge": "−3", "above_valence_edge_in_hse06_ev": {"mean": 3.55, "standard_deviation": 0.13, "sites": 6}, "below_conduction_edge_in_hse06_ev": {"mean": 2.07, "standard_deviation": 0.18, "sites": 6}, "above_valence_edge_by_site_in_hse06_ev": [3.35, 3.61, 3.6, 3.67, 3.63, 3.44]}, {"from_charge": "−3", "to_charge": "−2", "above_valence_edge_in_hse06_ev": {"mean": 0.4, "standard_deviation": 0.18, "sites": 3}, "below_conduction_edge_in_hse06_ev": {"mean": 5.18, "standard_deviation": 0.19, "sites": 3}, "above_valence_edge_by_site_in_hse06_ev": [null, 0.45, 0.55, 0.19, null, null], "notes_on_hse06": ["At 3 of the 6 sites there is no value, as a carrier lay away from the defect, the orbital nearest the gap wasn't the defect's, the changed state wasn't found on it, or a calculation failed. The mean leaves such sites out."]}], "states_in_hse06": [{"charge": "−1", "sites_by_where_its_carriers_lie": {"on or beside the defect": 6}, "sites_where_it_is_the_lowest_of_the_charges_tried_somewhere_in_the_gap": 6, "sites_by_unpaired_electrons": {"0": 6}, "sites_with_a_new_bond_between_anions": {"O–O": 6}, "bonds_of_the_added_Li": {"O": {"mean_number": 4.3, "mean_length_angstrom": 2.04}}, "formation_energy_in_r2scan_ev": {"mean": 9.87, "standard_deviation": 0.77, "sites": 6}}, {"charge": "−2", "sites_by_where_its_carriers_lie": {"on or beside the defect": 6}, "sites_where_it_is_the_lowest_of_the_charges_tried_somewhere_in_the_gap": 0, "sites_by_unpaired_electrons": {"1": 6}, "sites_by_element_with_most_spin": {"O": 6}, "spin_on_the_added_Li_where_the_state_has_unpaired_electrons": {"mean": 0.0, "standard_deviation": 0.0, "sites": 6}, "bonds_of_the_added_Li": {"O": {"mean_number": 4.0, "mean_length_angstrom": 2.0}}, "formation_energy_in_r2scan_ev": {"mean": 11.0, "standard_deviation": 0.76, "sites": 6}}, {"charge": "−3", "sites_where_it_is_the_lowest_of_the_charges_tried_somewhere_in_the_gap": 6, "sites_by_unpaired_electrons": {"0": 6}, "bonds_of_the_added_Li": {"O": {"mean_number": 4.2, "mean_length_angstrom": 2.06}}, "formation_energy_in_r2scan_ev": {"mean": 11.99, "standard_deviation": 0.72, "sites": 6}}], "film": {"cells": 6, "atoms_in_a_cell": {"Hf": 36, "O": 72}, "atoms_of_all_its_cells_by_number_of_bonds_in_r2scan": {"Hf": {"5": 4, "6": 77, "7": 113, "8": 20, "9": 2}, "O": {"2": 9, "3": 265, "4": 152, "5": 6}}, "density_in_r2scan_rvv10_g_per_cm3": 9.64, "static_dielectric_constant_in_r2scan": 19.14, "electronic_dielectric_constant_in_r2scan": 4.52, "gap_in_hse06_ev": 5.62, "gap_in_r2scan_ev": 4.49, "cells_found_to_trap_one_hole_stably_with_nothing_added_in_hse06": "6 of 6", "level_of_that_hole_above_valence_edge_in_hse06_ev": {"mean": 1.0, "standard_deviation": 0.14, "sites": 6}, "cells_found_to_trap_one_electron_stably_with_nothing_added_in_hse06": "5 of 5", "level_of_that_electron_above_valence_edge_in_hse06_ev": {"mean": 5.04, "standard_deviation": 0.13, "sites": 5}}, "run_times": ["a batch of r²SCAN relaxations in our DFT code, 106 runs (108 atoms): 16 to 1,185 s each on 16 vCPUs (AMD EPYC, Intel Xeon).", "a batch of HSE06 relaxations in our DFT code, 44 runs (108 atoms): 56 to 1,758 s each on 16 vCPUs (AMD EPYC).", "a batch of HSE06 single points in our DFT code, 6 runs (108 atoms): 48 to 266 s each on 16 vCPUs (AMD EPYC)."]}